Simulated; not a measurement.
{"formula": "Ni7PdPt3", "space_group": "P1", "property": "orbital make-up of the electronic states", "method": {"name": "r²SCAN, with Löwdin's projections of the states", "program": "our DFT code", "known_error": "In our tests on 61 crystals, our DFT code and VASP agreed within 0.05 eV on a centre and 1 point on a share nine times in ten, but another choice of orbitals often changes a share by 10 to 60% of itself, and typically moves a centre by 0.1 eV, or by 0.3 for an early metal's d and 0.7 for a metal's p."}, "notes": ["Our DFT code projects the states on free atoms' orbitals, made orthogonal by Löwdin's method, and our own script averages over energy, so counts and shares are approximate.", "A shell's centre is the mean energy of the middle 80% of its filled states, over all its element's atoms, and its marks are the means around their 10% and 90% points. Its count includes its share of the bonds, so a formally empty shell has one too.", "Energies are from the Fermi level, and states are counted down to −12 eV. A shell may have gaps between its marks, so its centre is a mean and needn't be a level. Weight in a distant band can pull a mark far out, and the centre too.", "Densities of states are of both spins, and are converged to about 5%, except beside narrow peaks and in dips. Those at the Fermi level are averaged over about 0.1 eV, so beside a steep edge they take in its tail.", "The rest of the states lies in shells that aren't named, such as most elements' outer s, or in no orbital, as between the atoms. Most metals' empty p shells aren't projected on, so their neighbours' counts and shares take in part of that weight.", "These states are calculated without spin–orbit coupling, which would split Pt 5d.", "The remaining notes are on the crystal's structure and ground state.", "r²SCAN can give a metal moments that are too large, or that the real one lacks, and can choose the wrong order."], "values": {"filled_shells": {"Ni 3d": {"electrons_per_atom": 8.8, "centre_eV": -2.15, "lower_mark_eV": -4.3, "upper_mark_eV": -0.7}, "Pd 4d": {"electrons_per_atom": 9.3, "centre_eV": -3.53, "lower_mark_eV": -5.7, "upper_mark_eV": -1.1}, "Pt 5d": {"electrons_per_atom": 9.0, "centre_eV": -3.91, "lower_mark_eV": -6.0, "upper_mark_eV": -1.0}}, "states_at_the_fermi_level_per_eV_per_atom": 1.1, "mean_states_per_eV_per_atom_in_ranges_from_the_fermi_level": {"−1.5 to 0 eV": 1.66, "−0.3 to 0 eV": 1.0, "0 to 0.3 eV": 1.19, "0 to 1.5 eV": 0.64}, "shares_at_the_fermi_level_percent": {"Ni 3d": 73, "Pt 5d": 14, "Pd 4d": 5, "the rest": 8}, "states_at_the_fermi_level_per_eV_per_atom_of_its_element": {"Ni 3d": 1.26, "Pd 4d": 0.65, "Pt 5d": 0.56}}, "structure": {"cell": {"a": 4.478, "b": 5.787, "c": 5.847, "alpha": 107.29, "beta": 104.66, "gamma": 96.64}, "sites": [["Ni", "1a", 0, 0, 0], ["Ni", "1a", 0.0905, 0.8199, 0.3632], ["Ni", "1a", 0.1856, 0.6386, 0.7267], ["Ni", "1a", 0.3609, 0.2744, 0.4611], ["Ni", "1a", 0.4562, 0.0922, 0.8146], ["Ni", "1a", 0.7319, 0.5489, 0.9144], ["Ni", "1a", 0.8283, 0.366, 0.2763], ["Pd", "1a", 0.2763, 0.4492, 0.0947], ["Pt", "1a", 0.5417, 0.9179, 0.1693], ["Pt", "1a", 0.6415, 0.7239, 0.5553], ["Pt", "1a", 0.9122, 0.192, 0.6376]], "relaxed_in": "r²SCAN", "starting_structure": "a calculated one from the Alexandria database"}, "ground_state": {"method": "r²SCAN", "program": "our DFT code", "energy_above_hull_meV_per_atom": 34, "magnetic_order": "ferromagnetic"}, "notes_on_the_results": {"notes": ["Within 1.5 eV of the Fermi level the density of states, per eV and atom and averaged over about 0.1 eV, is highest (2.38) at −1.15 eV. Within 1.5 eV of the Fermi level it is lowest (0.28) at the upper end of that range."]}, "run_times": {"this_property": ["Our DFT code, r²SCAN single point with density of states (11 atoms, 441 k-points, 2,496-point k-mesh for the density of states, spin-polarised): 20 min on 16 vCPUs (Intel Xeon)."]}}